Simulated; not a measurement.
{"material": "amorphous C₈₁H₁₉ at 2.819 g/cm³", "nominal_atomic_percent": {"C": 81.0, "H": 19.0}, "how_its_cells_were_made": "Learned potentials (NEPs) cooled 6 melts of about 116 atoms (starting temperature 4000 K) at 8.8 to 140 K/ps, at the stated density. Of several coolings of each, the amorphous one of lowest energy was annealed by the learned potential PET-MAD. The amorphous ones were 6 from NEP89. VASP, in r²SCAN+rVV10 without spin, then relaxed each glass's atoms at 0 K. Springs hindered gas molecules from forming while it was hot. The density is an input. So fast a quench leaves far more dangling bonds than a real film has, and the composition may really crystallise or unmix.", "cell": "Number 2 of 6. One cell's values scatter about the glass's.", "atoms_in_the_cell": {"C": 93, "H": 22}, "structure": {"method": "A learned potential's quench, last relaxed in r²SCAN+rVV10 by our DFT code.", "cubic_cell_side_angstrom": 8.755, "positions_angstrom": {"C": [[3.0, 7.41, 4.77], [1.17, 2.01, 4.56], [7.17, 0.31, 4.23], [2.45, 2.84, 0.2], [5.4, 6.25, 7.8], [5.11, 0.43, 2.0], [1.4, 4.57, 7.9], [4.61, 2.55, 1.03], [6.75, 3.91, 0.35], [4.31, 5.62, 5.74], [6.46, 1.63, 4.34], [1.7, 0.69, 4.52], [2.57, 3.69, 7.73], [0.37, 6.34, 2.0], [7.72, 8.64, 5.55], [7.95, 0.47, 1.92], [5.57, 3.75, 3.59], [8.13, 4.28, 0.53], [8.43, 6.59, 3.36], [7.26, 3.01, 6.87], [6.33, 6.02, 4.48], [2.73, 1.97, 2.31], [5.93, 3.9, 5.11], [4.66, 7.02, 2.67], [0.58, 7.26, 4.35], [7.73, 5.56, 4.14], [2.6, 1.39, 6.98], [5.54, 6.03, 0.53], [5.27, 8.37, 0.86], [8.41, 1.68, 1.25], [6.37, 3.97, 7.65], [0.86, 8.57, 3.7], [0.2, 3.91, 8.3], [5.78, 5.27, 5.62], [4.95, 2.28, 8.46], [5.82, 1.3, 8.02], [7.6, 0.59, 6.69], [3.89, 4.36, 7.84], [5.65, 1.65, 5.69], [6.37, 5.38, 7.03], [5.73, 2.34, 3.24], [2.7, 7.14, 8.49], [4.94, 0.44, 5.51], [5.16, 7.07, 1.3], [8.36, 0.41, 7.85], [1.59, 7.94, 0.19], [1.95, 4.55, 3.07], [5.62, 8.69, 8.33], [4.28, 4.61, 3.54], [1.59, 8.43, 2.46], [0.5, 8.1, 7.92], [7.39, 3.54, 5.39], [1.39, 2.97, 5.49], [3.28, 4.42, 2.35], [5.29, 1.83, 2.08], [3.5, 4.65, 4.89], [8.71, 2.67, 2.19], [0.94, 5.17, 6.64], [7.61, 2.49, 4.44], [8.36, 1.62, 8.62], [4.98, 3.0, 5.92], [8.73, 2.07, 3.62], [5.0, 7.96, 6.08], [2.21, 0.5, 0.48], [0.66, 7.45, 6.72], [2.23, 0.8, 1.85], [2.56, 1.48, 8.41], [4.2, 0.48, 4.26], [6.6, 1.63, 6.81], [3.6, 3.23, 5.43], [5.48, 7.67, 7.38], [1.86, 6.53, 4.86], [8.67, 7.67, 5.59], [1.68, 6.46, 6.41], [4.03, 5.68, 7.2], [4.71, 8.46, 3.09], [2.85, 6.55, 7.33], [8.52, 2.73, 7.61], [5.96, 4.8, 2.53], [0.88, 4.98, 2.2], [3.29, 3.07, 1.45], [2.53, 2.81, 6.44], [0.97, 4.38, 5.32], [5.28, 5.83, 3.34], [8.3, 4.59, 4.87], [4.97, 3.4, 7.45], [2.88, 0.03, 4.59], [1.24, 7.47, 1.59], [0.03, 4.04, 1.79], [2.07, 5.08, 4.49], [4.15, 7.01, 5.38], [5.98, 4.84, 1.17], [8.36, 0.58, 3.34]], "H": [[3.45, 7.02, 0.48], [7.66, 7.29, 3.09], [3.44, 2.61, 4.57], [3.58, 6.82, 2.6], [1.78, 0.79, 6.61], [3.49, 0.83, 6.67], [1.71, 3.52, 3.26], [8.67, 5.43, 6.79], [3.4, 5.26, 1.66], [6.65, 2.9, 0.71], [4.02, 4.56, 0.13], [0.47, 2.38, 6.86], [8.14, 8.3, 1.4], [8.34, 6.26, 1.24], [6.55, 8.31, 3.78], [4.19, 1.48, 3.91], [7.33, 5.88, 7.06], [1.59, 5.33, 8.65], [6.41, 7.06, 4.72], [6.88, 0.56, 1.89], [2.79, 2.14, 3.35], [1.43, 2.9, 0.57]]}}, "density": {"method": "It's an input.", "g_per_cm3": 2.82}, "pressure": {"method": "The static pressure at that density, in r²SCAN+rVV10 by our DFT code.", "known_error": "It was within 1.5 GPa of VASP's in 19 films. It depends on the quench, and isn't a prediction of a deposited film's stress.", "caution": "Some of these results are doubtful; see the notes after them.", "gpa": 29.4, "notes_on_the_results": {"caution": ["At this density the quenched network is strongly compressed, so the values below aren't those of a film that is free of stress."]}}, "thermal_conductivity": {"method": "Calculated by the harmonic theory of Allen and Feldman, in r²SCAN+rVV10 without spin, by our plane-wave PAW DFT code. That relaxed the cell's atoms again at its volume, to 0.003 eV/Å, and found its force constants by perturbation theory, at 500 eV and the k-point (¼, ¼, ¼). They were interpolated to 4×4×4 wavevectors. The long-ranged forces of the Born charges are left out in this cell, where the filled and empty levels at that k-point, which may be a defect's, lie within 0.5 eV, and the levels there are smeared by 0.05 eV. A mode's diffusivity sums its couplings to the others by the heat flux, and we gave that sum's delta function a Gaussian's standard deviation of 3.1 meV, which is four spacings of the lower half of the modes. The modes have Bose–Einstein statistics, and the structure is frozen at every temperature. Anharmonicity, the long free paths of sound waves, any electrons' heat and a film's interfaces are left out.", "known_error": "It failed its check, and can read far too low. For 17 films of silicon nitride, silicon and carbon at room temperature, it gave a median 0.7 of the measured value, and 0.4 to 1.0 for eight in ten. It told them apart no better than one constant does. Hydrogenated silicon came out at a third of the measured value, and a bulk diamond-like carbon at under a tenth. Three carbon films read 0.8 to 1.5 at room temperature, and 0.4 to 0.9 at 100 K.", "cautions": ["Some of these results are doubtful; see the notes after them."], "at_300_k_w_per_m_k": 1.88, "along_x_y_and_z_at_300_k_w_per_m_k": [1.49, 2.04, 2.11], "by_temperature_w_per_m_k": {"100 K": 0.42, "150 K": 0.807, "200 K": 1.2, "250 K": 1.56, "300 K": 1.88, "400 K": 2.37, "500 K": 2.71, "600 K": 2.94}, "notes_on_the_results": {"cautions": ["In this cell, halving or doubling the Gaussian changes the value at 300 K by 12%.", "In this cell, halving or doubling the Gaussian changes the value at 100 K by 40%."]}}, "run_times": ["r²SCAN+rVV10 relaxation, perturbation theory and Allen–Feldman sums in our DFT code (115 atoms): 351 s on 16 vCPUs (AMD EPYC)."]}